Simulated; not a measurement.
{"formula": "CaGaO(BO3)", "space_group": "Ccc2", "property": "doping limits", "method": {"name": "r²SCAN supercells of the charged native defects, at one k-point, corrected for their size, and set against HSE06's band edges", "program": "VASP 6.6.1, with our DFT code for the band edges and the permittivity, and pydefect 0.10.1 for the correction", "known_error": "Where two crystals' limits differed by 0.75 eV or more, the one with the lower value had reached the higher measured carrier density in 26 of 26 p-type pairs, mostly against three oxides, and 36 of 47 n-type ones, and in wide gaps the limits can be too hopeful by 0.7 eV or more."}, "notes": ["The limits are from vacancies of Ca, Ga, B and O; the vacancy of a whole BO₃ ion; interstitial Ca, Ga, B and O; the antisites O on Ca, O on Ga, O on B, Ca on O, Ga on O, Ga on Ca, B on O, Ca on Ga and Ga on B. Of the sites of O, only three were calculated. Net charges are in brackets, with any spin. With its electrons paired, each is taken at its usual charges, or, if it has none, at growing charges of both signs, up to one that is too great for it, and beyond 4 only as far as its ions' full charges lead. Unpaired electrons are tried where one of those states has a level for them. A listed state needn't be the defect's stable one anywhere in the gap, and at a high charge may include carriers that the host traps beside it. No molecular ion was calculated as an interstitial. The supercell has 84 atoms, and its images lie 10.2 Å apart. There, at one mean-value k-point, away from Γ, VASP relaxed 163 defect structures with PBEsol, and then, with r²SCAN, each defect's best at each charge that it held. A relaxation stops, often at its first step in the second functional, once it is predicted to gain under 4 meV more in the first or 8 meV in the second, and that gain is counted. One that runs out of steps may have up to 50 meV left. The size correction (after Kumagai and Oba) uses a static permittivity of 5.7 to 8.0 by axis.", "A limit is the Fermi level at which the first of these native defects costs nothing, and says nothing of whether a dopant dissolves or is shallow.", "The remaining notes are on the crystal's structure and ground state.", "The gap in r²SCAN is typically 20 to 30% too narrow, by our tests."], "caution": "Some of these results are doubtful; see the notes after them.", "values": {"host_band_gap_eV": 5.86, "p_type_limit_above_valence_band_eV": 1.23, "n_type_limit_below_conduction_band_eV": 0.41, "growth_for_these_limits": "the best for each doping", "are_only_lower_bounds": true}, "structure": {"cell": {"a": 8.302, "b": 15.485, "c": 5.846}, "sites": [["Ca", "8d", 0.1421, 0.0909, 0], ["Ga", "8d", 0.0178, 0.2941, 0.2731], ["B", "8d", 0.24, 0.3917, 0.5401], ["O", "8d", 0.0368, 0.2288, 0.0182], ["O", "8d", 0.129, 0.0569, 0.5735], ["O", "8d", 0.1528, 0.3701, 0.7333], ["O", "8d", 0.1971, 0.3641, 0.3229]], "relaxed_in": "r²SCAN", "starting_structure": "a measured one from the Crystallography Open Database"}, "ground_state": {"method": "r²SCAN", "program": "our DFT code", "energy_above_hull_meV_per_atom": 10, "magnetic_order": "none"}, "notes_on_the_results": {"notes": ["Aligned by the mean electrostatic potential, HSE06's valence-band top lies 0.81 eV below r²SCAN's, and its conduction-band bottom 0.38 eV above r²SCAN's, whose gap is 4.66 eV with the supercell's settings. The chemical potentials are bounded by the crystal's competing phases, calculated in our DFT code with r²SCAN at 0 K, and by O₂ at 1000 K and 1 bar, with free energies from CODATA and the NIST-JANAF tables. Any lower form of its own formula is ignored. These energies put the crystal 10 meV per atom above its competing phases of other formulas, which is within the functional's error, so it is taken as level with them, which narrows the chemical potentials' range or fixes them.", "p-type limit: 1.23 eV, counted from the valence-band top into the gap. With the Fermi level there, the O vacancy (2+) and interstitial Ca (2+) cost nothing. This is with chemical potentials, counted from the elements at 0 K, of −5.94 eV for Ca, −3.57 eV for Ga, −5.11 eV for B and −1.10 eV for O, in equilibrium with O₂ gas at 1000 K and 1 bar, solid Ga₂O₃ from the Materials Project and solid Ca₂B₂O₅ from the Materials Project.", "In that growth, with the Fermi level at the valence-band top, the formation energies, in the order in which the donors would pin it, are −2.47 eV for the O vacancy (2+), −2.47 eV for interstitial Ca (2+), −2.81 eV for the BO₃ vacancy (3+), −0.85 eV for Ga on Ca (+), −3.38 eV for Ca on O (4+), −2.27 eV for interstitial B (3+), −2.14 eV for Ga on O (5+), −1.01 eV for Ca on O (3+, spin 1/2), −1.01 eV for interstitial Ga (3+), −0.99 eV for Ga on O (3+), −1.22 eV for Ga on O (4+, spin 1/2), 0.37 eV for interstitial Ga (2+, spin 1/2), 1.21 eV for B on O (4+, spin 1/2), 0.71 eV for interstitial B (2+, spin 1/2), 1.50 eV for B on O (3+), 1.67 eV for Ca on O (2+), 2.68 eV for Ga on O (2+, spin 1/2), 1.63 eV for interstitial Ga (+), 1.64 eV for the O vacancy (+, spin 1/2), 4.54 eV for O on Ga (2+, spin 1/2), 4.61 eV for B on O (2+, spin 1/2), 2.73 eV for interstitial Ca (+, spin 1/2), 6.40 eV for O on Ca (2+, spin 1), 4.09 eV for O on B (+), 5.05 eV for O on Ga (+, spin 1), 5.68 eV for Ga on O (+), 6.07 eV for Ca on O (+, spin 1/2), 6.17 eV for O on Ca (+, spin 1/2) and 7.87 eV for B on O (+). Where a defect costs more at a greater charge, by these energies it never takes that charge with the Fermi level in the gap. For a lower form of Ca on O (2+), a lower form of B on O (3+) and B on O (5+) there is only a rough estimate from PBEsol, by which each would pin the Fermi level later. Around the O vacancy (2+), one B atom nearby moves 1.1 Å away from the site, and then has 3 O at 1.34 to 1.50 Å.", "n-type limit: 0.41 eV, counted from the conduction-band bottom into the gap. With the Fermi level there, the Ca vacancy (2−) costs nothing. This is with chemical potentials, counted from the elements at 0 K, of −3.66 eV for Ca, −0.18 eV for Ga, −1.75 eV for B and −3.36 eV for O, in equilibrium with solid Ga₂O₃ from the Materials Project, solid Ca₂B₂O₅ from the Materials Project, solid GaO from our own calculations and solid Ca₃(BO₃)₂ from the Materials Project. The limit depends on how stable solid GaO really is, for which only a predicted structure was used.", "In that growth, with the Fermi level at the conduction-band bottom, the formation energies, in the order in which the acceptors would pin it, are −0.82 eV for the Ca vacancy (2−), −0.61 eV for interstitial O (2−), 0.24 eV for Ga on B (2−), 0.69 eV for the Ga vacancy (3−), 1.48 eV for the B vacancy (3−), 0.50 eV for Ga on Ca (−), 0.52 eV for Ca on Ga (−), 1.15 eV for Ga on B (−, spin 1/2), 3.63 eV for Ga on O (3−), 3.86 eV for B on O (3−), 2.81 eV for Ga on O (2−, spin 1/2), 2.94 eV for the B vacancy (2−, spin 1/2), 4.61 eV for O on Ca (3−, spin 1/2), 3.26 eV for the Ga vacancy (2−, spin 1/2), 5.00 eV for O on Ga (3−), 3.71 eV for B on O (2−, spin 1/2), 2.05 eV for interstitial O (−, spin 1/2), 4.38 eV for O on Ca (2−), 4.77 eV for Ca on O (2−), 2.77 eV for Ga on O (−), 6.20 eV for O on B (2−, spin 1/2), 3.21 eV for the Ca vacancy (−, spin 1/2), 6.62 eV for O on Ga (2−, spin 1/2), 4.63 eV for B on O (−), 4.93 eV for Ca on O (−, spin 1/2), 7.01 eV for O on Ca (−, spin 1/2), 8.55 eV for O on B (−) and 8.96 eV for O on Ga (−). Where a defect costs more at a greater charge, by these energies it never takes that charge with the Fermi level in the gap. For O on Ca (4−), O on B (3−), a lower form of Ca on O (2−), Ca on O (4−) and a lower form of Ga on O (3−) there is only a rough estimate from PBEsol, by which each would pin the Fermi level later. Around the Ca vacancy (2−), its 6 nearest O (at first 2.31 to 2.55 Å away) move by up to 0.6 Å outwards.", "HSE06 often falls short in a gap this wide. DD-RSH-CAM, a hybrid whose exact exchange follows the crystal's screening in r²SCAN, puts the band edges 8.3 eV apart, by our DFT code and without spin–orbit coupling. In oxides that is often 0.5 eV or more too wide. With its edges in place of HSE06's, the same defects would give a p-type limit of 3.02 eV and an n-type limit of 1.11 eV. That can't be trusted across so large a difference, but the limits from HSE06 are probably too hopeful.", "O on Ca (4+), O on Ca (3+), O on Ga (3+), O on B (3+) and O on B (2+) are left out, since each doesn't hold that charge here, and takes electrons from the valence band or from distant atoms. O on Ga (5−), O on Ga (4−), O on B (5−) and O on B (4−) are left out, since each doesn't hold that charge here, and gives electrons to the conduction band or to distant atoms. Whether a defect holds a charge was tested only in PBEsol or r²SCAN, so a state that is left out might be held with the Fermi level between r²SCAN's band edge and HSE06's. A hole or an electron in a wide orbital that is made of a band's own states is taken to move with that band's edge from r²SCAN to HSE06. The formation energies above include that change, which is 0.38 eV for interstitial Ca (+, spin 1/2), 1.62 eV for O on Ca (2+, spin 1) and 0.81 eV for O on Ca (+, spin 1/2)."]}, "run_times": {"this_property": ["Our DFT code, r²SCAN single point (28 atoms, 24 k-points): 9 s on 4 vCPUs (Intel Xeon 6975P-C).", "Our DFT code, HSE06 single point with band energies (28 atoms, 24 k-points, bands at 1 k-point): 1.7 min on 16 vCPUs (AMD EPYC).", "Our DFT code, r²SCAN single point with band energies (28 atoms, 48 k-points, bands at 4 k-points): 30 s on 4 vCPUs (AMD EPYC).", "Our DFT code, r²SCAN DFPT Γ-point phonons, permittivity and Born charges with their ground state (28 atoms, 24 k-points, further k-points of its own for the field's response): 82 s on 16 vCPUs (AMD EPYC).", "pydefect, finite-size charge corrections, 222 runs: 1 to 3 s each on 4 vCPUs, summing to 9.4 min.", "Our DFT code, r²SCAN DFPT permittivity and Born charges with their ground state (28 atoms, 24 k-points, further k-points of its own for the field's response): 76 s on 4 vCPUs (Intel Xeon 6975P-C).", "Our DFT code, RPA@r²SCAN dielectric matrix at one q-point with its ground state (28 atoms, 2 k-points, 1,568 empty bands, 150 eV screening cutoff): 47 s on 16 vCPUs (AMD EPYC).", "Our DFT code, DD-RSH-CAM single point (28 atoms, 24 k-points): 2.1 min on 16 vCPUs (AMD EPYC).", "Our DFT code, DD-RSH-CAM's screened stand-in single point with band energies (28 atoms, 24 k-points, bands at 1 k-point): 2.5 min on 16 vCPUs (AMD EPYC).", "Its runs, timed or not, include those on the perfect crystal, and any on an element, but not those behind its hull of competing phases."]}}